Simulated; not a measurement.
{"formula": "KMoO3(IO3)", "space_group": "P2_1/c", "property": "core-level shift in X-ray photoemission", "of": {"line": "Mo 3d", "reference": "molybdenum, in space group 229"}, "method": {"name": "r²SCAN without spin–orbit coupling, with a core electron taken out of one atom in a supercell of 72 atoms, and the valence electrons relaxed (ΔSCF). Our own script subtracts the reference crystal's result", "program": "VASP 6.6.1, with our DFT code and pydefect 0.10.1 for a charged supercell's images", "known_error": "In our tests on 16 lines of oxides with a gap, 11 shifts were 0.4 to 1.5 eV above the measured ones, by 1.1 on average, and the others, which were Ti's and those of the narrow-gap Bi₂O₂Se, were up to 0.8 below them."}, "notes": ["The hole leaves the supercell charged. The screening part includes a correction of +0.55 eV for its periodic images, with the electrons' permittivity of 3.0 to 4.1 that our DFT code gives in r²SCAN.", "Counted from the valence band's top, as the known error's measurements of such crystals are too, a shift tells as much of that top as of the atom's charge. Counted from the Fermi level, as most spectra are, the line would lie higher by up to that top's real distance from the conduction band. The top is r²SCAN's, whose error differs between kinds of state, so a small shift between two crystals with unlike tops may be the functional's.", "A positive shift is a higher binding energy than the reference's. The initial-state part is from the level's depth in the ground state, and the screening part is positive where the hole is screened less well than in the reference. Satellites, vibrations and surfaces are left out.", "The level's depth is from the crystal's own cell, and the screening part from two runs of the supercell with the same settings, with the hole and without. There the hole's atom is a species of its own, and the others may have softer PAW files.", "The reference was calculated at its measured structure.", "The remaining notes are on the crystal's structure and ground state.", "In a wide-gap oxide of Ti, V, Nb, Ta, Mo or W, the gap in r²SCAN is typically 0 to 15% below the measured edge of absorption, by our tests."], "structure": {"cell": {"a": 7.536, "b": 7.497, "c": 10.77, "beta": 112.26}, "sites": [["K", "4e", 0.0847, 0.2302, 0.4259], ["Mo", "4e", 0.4889, 0.4984, 0.2199], ["I", "4e", 0.3092, 0.6756, 0.4552], ["O", "4e", 0.0651, 0.7145, 0.3519], ["O", "4e", 0.2703, 0.5473, 0.589], ["O", "4e", 0.268, 0.5693, 0.1011], ["O", "4e", 0.3487, 0.0259, 0.8678], ["O", "4e", 0.3555, 0.0505, 0.3566], ["O", "4e", 0.4717, 0.2421, 0.6981]], "relaxed_in": "r²SCAN", "starting_structure": "a calculated one from the Materials Project"}, "values": {"binding_energy_from_the_valence_band_top_eV": 229.92, "binding_energy_shift_eV": 2.02, "initial_state_part_eV": 0.22, "screening_part_eV": 1.8, "counted_from": "the valence band's top", "reference_counted_from": "the Fermi level"}, "ground_state": {"method": "r²SCAN", "program": "our DFT code", "energy_above_hull_meV_per_atom": 0, "magnetic_order": "none"}, "run_times": {"this_property": ["Our DFT code, r²SCAN DFPT permittivity and Born charges with their ground state (36 atoms, 3×3×3 k-mesh, further k-points of its own for the field's response): 66 s on 16 vCPUs (AMD EPYC).", "pydefect, image-charge correction: 2 s on 4 vCPUs (AMD EPYC).", "Its runs, timed or not, include those on its reference."]}}